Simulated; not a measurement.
{"formula": "Cd2Ge2As3P", "space_group": "C2", "property": "point defect", "of": {"defect": "P vacancy"}, "method": {"name": "HSE06 supercell at one k-point, with the atoms held where r²SCAN+rVV10 left them after a search in PBEsol, and corrected for its size", "program": "VASP 6.6.1, with our DFT code for the band gap and the permittivities, and pydefect 0.10.1 for the correction", "known_error": "Seven anion vacancies' levels were 0.5 eV from measured ones on average."}, "caution": "Some of these results are doubtful; see the notes after them.", "structure": {"cell": {"a": 12.538, "b": 5.921, "c": 5.879, "beta": 117.47}, "sites": [["Cd", "4c", 0.1205, 0, 0.8608], ["Ge", "4c", 0.1236, 0.5125, 0.3781], ["As", "2a", 0, 0.2878, 0], ["As", "4c", 0.2505, 0.2608, 0.7244], ["P", "2b", 0, 0.7225, 0.5]], "relaxed_in": "r²SCAN+rVV10", "starting_structure": "a calculated one from the Open Quantum Materials Database"}, "values": {"host_band_gap_eV": 0.82, "stable_charges": [0, -1], "transition_levels": [{"charges": "0/-1", "above_valence_band_eV": null, "below_conduction_band_eV": null}]}, "ground_state": {"method": "r²SCAN+rVV10", "program": "our DFT code", "energy_above_hull_meV_per_atom": 2, "magnetic_order": "none"}, "notes_on_the_results": {"notes": ["Charges from +3 to −3 were calculated, in a supercell of 48 atoms whose images lie 10.9 Å apart. There, at one mean-value k-point, away from Γ, VASP relaxed 19 defect structures with PBEsol, and then, with r²SCAN+rVV10, the best at each charge that the defect held. A relaxation stops, often at its first step in the second functional, once it is predicted to gain under 4 meV more in the first or 8 meV in the second, and that gain is counted. One that runs out of steps may have up to 50 meV left. The size correction (after Kumagai and Oba) uses a static permittivity of 13.7 to 14.2 by axis, from our DFT code's perturbation theory with r²SCAN. That functional gives this crystal a direct gap of only 0.45 eV, so the permittivity is a rough one, from a coarse k-mesh that avoids the points of high symmetry.", "VASP then ran HSE06 on four of the defect's structures and on the perfect cell, with the atoms held. Those are the states that were stable in r²SCAN or might become so, and the hybrid hasn't tested any other charge. The valence-band top is the perfect cell's highest level, moved by r²SCAN's step from its k-point to the true top, and the gap of 0.8 eV is HSE06's by our DFT code.", "A carrier is widely spread in the hybrid. In so small a cell its exchange with itself and the size correction then make its level too deep, so that isn't settled. In our tests such acceptors came out 0.15 to 0.35 eV deeper than measured.", "As the Fermi level rises through the gap, the defect's charge goes from 0 to −1. (0/−1) isn't settled, and came out 0.51 eV above the valence-band top and 0.31 eV below the conduction-band bottom. No positive state was found to be stable in the gap (though the crossing (+3/0) lies only 0.06 eV inside the valence band).", "Counting from the valence-band top, the study from r²SCAN+rVV10's energies, in the same gap, has (0/−1) at 0.32 eV.", "At a charge of 0, with one unpaired electron and 42% of the atoms' spin on two Ge and two As, its 2 nearest Ge (at first 2.34 Å away) move about 0.2 Å inwards, and its 2 nearest Cd (at first 2.55 Å away) move by 0.3 to 0.8 Å inwards. At a charge of −1, its 2 nearest Ge (at first 2.34 Å away) move about 0.25 Å inwards, and its 2 nearest Cd (at first 2.55 Å away) move about 0.55 Å inwards.", "At a charge of 0 a carrier has a wide orbital, which in so small a cell gains up to 0.11 eV too much by exchange with itself, so it may be bound that much less.", "The remaining notes are on the crystal's structure and ground state.", "In r²SCAN+rVV10, a gap as narrow as this crystal's is often half the real one, or less."]}, "run_times": {"this_property": ["Our DFT code, r²SCAN single point, 2 runs (8 atoms): 12 s (48 k-points) and 16 s (200 k-points) on 4 vCPUs (Intel Xeon 6975P-C).", "Our DFT code, r²SCAN single point with band energies, 3 runs (8 atoms): from 11 s (135 k-points, bands at 5 k-points) to 31 s (135 k-points, bands at 172 k-points) on 4 vCPUs, summing to 60 s.", "Our DFT code, HSE06 single point with band energies (8 atoms, 75 k-points, bands at 2 k-points): 69 s on 16 vCPUs (AMD EPYC).", "Our DFT code, r²SCAN DFPT permittivity and Born charges with their ground state (8 atoms, 50 k-points): 1.9 min on 16 vCPUs (AMD EPYC).", "Our DFT code, r²SCAN DFPT Γ-point phonons with their ground state (8 atoms, 50 k-points): 13 min on 16 vCPUs (AMD EPYC).", "pydefect, finite-size charge corrections, 24 runs: 2 to 4 s each on 4 vCPUs, summing to 63 s.", "Its runs, timed or not, include those on the perfect crystal, and the semilocal search for the defect's structures."]}}